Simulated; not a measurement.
{"formula": "MoF3", "space_group": "R-3c", "property": "relaxed structure and formation energy", "method": {"name": "r²SCAN+U (U = 2.7 eV on Mo)", "program": "dft", "known_error": "On oxides and halides with a U in our tests, it missed measured formation enthalpies by 0.03 eV per atom and volumes by 1% on average. Its competing phases and elements may have used any of our builds. Put on one zero, their energies agreed within 0.13 meV per atom in nine of ten, but about one magnetic run in fifty ended in another state."}, "notes": ["A learned potential took the relaxation's first steps, and DFT finished it. No distortion of lower symmetry was looked for, except any that an order of spins or orbitals brings, so the crystal may be unstable against one.", "The hull is built from a list of measured and predicted phases of these elements, in the same method. Most of those were relaxed by a learned potential and then loosely by DFT, which in a few left the potential's cell as it was.", "The energies of the metals with a U, and of O₂, F₂ and Cl₂, each have a shift that is fitted to measured formation enthalpies.", "In our tests on fluorides of Cr and Co, the method favoured the metal's higher valence by about 0.2 eV per metal atom, which bears on the energy above the hull.", "The formation energy is relative to Mo's fitted energy and F₂'s fitted energy.", "The gap in r²SCAN+U may be too narrow, but a U on Mo or W can also open a gap in a crystal that is really a metal.", "r²SCAN+U can choose the wrong magnetic order, or give one to a crystal that really has none."], "caution": "Some of these results are doubtful; see the notes after them.", "values": {"formation_energy_eV_per_atom": -2.795, "energy_above_hull_meV_per_atom": 0, "band_gap_eV": 4.34, "gap_is_direct": false, "least_direct_gap_eV": 4.42, "density_g_per_cm3": 4.48, "volume_Å3_per_atom": 14.18, "magnetic_order": "antiferromagnetic", "kind_of_order_is_decided_in_this_method": true, "net_moment_μB_per_formula_unit": 0.0, "dimensions_of_bonding": 3, "is_polar": false, "nearest_neighbours_Å": {"Mo–F": 2.06}, "neighbours": {"Mo": "6 F at 2.06 Å [MoF₆ octahedron]", "F": "2 Mo at 2.06 Å (139° apart)"}, "shortest_distances_of_other_pairs_Å": {"Mo–Mo": 3.86}, "lowest_mixture_of_other_formulas": [{"formula": "MoF4", "space_group": "C2/c", "share_of_atoms": 0.938, "formation_energy_eV_per_atom": -2.675, "structure_is_by_analogy": true}, {"formula": "Mo", "share_of_atoms": 0.062}], "energy_above_that_mixture_meV_per_atom": -287}, "measured": ["Measured at an unlisted temperature: a = 5.208 Å and c = 14.407 Å (LaValle et al., Journal of the American Chemical Society 82, 2433, 1960; COD 4124659). The relaxed volume is 0.6% larger. In the measured cell, the relaxed fractional coordinates put every atom within 0.06 Å of its measured place.", "The measured magnetic order is antiferromagnetic, in a G-type pattern, at low temperature (quoted by Li et al., Journal of Solid State Chemistry, 2015).", "The measured Néel temperature is 185 K (quoted by Li et al., Journal of Solid State Chemistry, 2015).", "A real order can be non-collinear, or repeat over a longer distance than any of the few arrangements that are calculated.", "Measured: density 4.64 g/cm³ (VF3 type, rhombohedral, powder, directly observed density, not X-ray).", "Measured: volume 14.10 Å³/atom (diffraction)."], "structure": {"cell": {"a": 5.187, "c": 14.612}, "sites": [["Mo", "6b", 0, 0, 0], ["F", "18e", 0.3591, 0, 0.25]], "relaxed_in": "r²SCAN+U (U = 2.7 eV on Mo)", "before_relaxation": {"source": "a measured one from the Crystallography Open Database", "space_group": "R-3c", "cell": {"a": 5.208, "c": 14.407}, "sites": [["Mo", "6b", 0, 0, 0], ["F", "18e", 0.37, 0, 0.25]]}}, "notes_on_the_results": {"notes": ["Through its 6 F, Mo shares corners with 6 Mo (Mo–F–Mo 139°).", "Another structure of this formula, one from the Materials Project in space group Pm-3m, lies 28 meV per atom above the crystal.", "The relaxed crystal is itself among the listed phases, one from the Materials Project, and the Materials Project or the COD lists a sample in its space group.", "The lowest calculated mixture of competing phases rests on the fitted energy of Mo, with which that metal's compounds are usually off by 0.1 eV for each of its atoms, and seldom by over 0.3. Alloys and other metal-rich compounds of Mo are left out in r²SCAN+U, and one of them might lower the mixture.", "Occupations of the d shells' natural orbitals, out of 1 for each spin, with U = 2.7 eV on Mo: Mo, majority 0.98 × 3, 0.22 × 2 and minority 0.20 × 2, 0.09, 0.08 × 2.", "The band gap is indirect, from the zone-boundary point k = (0, 0, 1.5) to the zone-boundary point k = (0, 0.5, 1). The least direct gap lies at a point near k = (0, 0.37, 0.75). Here k is in the reciprocal axes of the conventional cell."]}, "run_times": {"relaxation_and_ground_state": ["r²SCAN+U single point, 11 runs (spin-polarised): from 6 s (8 atoms, 108 k-points, light settings) to 16 s (16 atoms, 64 k-points, light settings) on 4 vCPUs, summing to 1.7 min.", "r²SCAN+U relaxation (8 atoms, 108 k-points, spin-polarised, 9 steps): 16 s on 4 vCPUs (AMD EPYC).", "r²SCAN+U relaxation (8 atoms, 108 k-points, spin-polarised, 7 steps): 7 s on 16 vCPUs (AMD EPYC).", "r²SCAN+U single point (8 atoms, 108 k-points, light settings): 5 s on 4 vCPUs (Intel Xeon).", "r²SCAN+U single point with band energies (8 atoms, 7×7×7 k-mesh, bands at 92 k-points, spin-polarised): 7 s on 16 vCPUs (AMD EPYC).", "r²SCAN+U single point with band energies (8 atoms, 7×7×7 k-mesh, bands at 21 k-points, spin-polarised): 13 s on 4 vCPUs (AMD EPYC).", "Together these used 13 vCPU-minutes."]}}